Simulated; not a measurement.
{"material": "amorphous SiO₂/largely crystalline HfO₂ with an oxide layer of 75% Mg and 25% Li", "family": "dipole layers between amorphous silica and largely crystalline hafnia", "design": {"dopant": "Mg", "codopant": "Li", "share": 25}, "added_cations_1e14_per_cm2": {"Li": 1.81, "Mg": 5.44}, "method": "Learned potentials made this structure. NEP89 quenched the two films, and PET-MAD relaxed them, and then, with every mass set to 25 u, melted the middle of the stack at 5000 K, held it at 3200 K for 4.5 ps, cooled it to 1400 K in 9 ps and then to 100 K, and relaxed it. r²SCAN at 500 eV (PAW, Γ point, dipole correction) then relaxed it for up to 12 steps, towards 0.12 eV/Å. Atoms tagged 0 stayed where the potentials put them, and those tagged 2 moved as one body. The undoped stacks' and crystalline oxides' values were calculated beforehand in the DFT code, with the same PAW files. A threshold shift is the vacuum step of a blank, which is the same stack with a layer of HfO₂, less this stack's.", "check_against_measurements": "This method missed its check: for six elements, differences between mean shifts were 0.32 V off, where 0.25 was allowed and predicting no change gives 0.44. That supports a large change's direction, and not its size. The other quantities are unchecked. No measured shift was compared for Li.", "limits": "There is no silicon channel, gate metal or fixed charge, and the layer was put at the interface by hand. The potentials have no explicit long-range electrostatics. PET-MAD's energies favour large dipoles more than r²SCAN's do, so it probably exaggerates differences between layers. The slab's free faces can set its gap. The melt's height is fixed by an assumed volume for each oxide, which the added thickness mostly repeats.", "note": "This is one small glass. Its step scatters from glass to glass by 0.6 to 1.2 V, depending on the layer, so only the mean of many is a prediction. A state's shares are as the DFT code divides it among the atoms, and another division would give other shares.", "zero_of_the_shifts": "The blank only adds HfO₂ to HfO₂, which should shift nothing, yet its vacuum step lies 0.26 ± 0.05 V from that of the stack with no layer, for an unknown cause. So the zero of these shifts is unsure by about that much, and those from the blank were mostly more negative than the measured ones.", "threshold_shift_of_all_cells_V": {"mean": -0.521, "standard_error": 0.086, "cells": 126, "mean_from_the_stack_with_no_layer": -0.262}, "r2SCAN": {"vacuum_step_hafnia_less_silica_eV": -1.014, "slab_gap_eV": 4.235, "highest_filled_state_shares": {"O": 0.96, "Si": 0.0, "Hf": 0.04, "Mg": 0.0, "Li": 0.0}, "lowest_empty_state_shares": {"O": 0.38, "Si": 0.0, "Hf": 0.61, "Mg": 0.0, "Li": 0.0}, "threshold_shift_V": -0.479, "largest_force_left_eV_per_angstrom": 0.108, "dopants": {"Li": {"effective_coordination_number": 2.97, "oxygen_bond_angstrom": 1.968, "share_of_its_oxygens_on_Si": 0.67, "share_of_its_oxygens_on_Hf": 0.5}, "Mg": {"effective_coordination_number": 4.16, "oxygen_bond_angstrom": 2.019, "share_of_its_oxygens_on_Si": 0.58, "share_of_its_oxygens_on_Hf": 0.53}}, "Si_O_Si_bridges": 41, "oxygens_on_one_Si": 14, "O_O_bonds": 0}, "HSE06_on_that_structure": {"vacuum_step_hafnia_less_silica_eV": -1.109, "slab_gap_eV": 5.338}, "structure_from_the_learned_potentials": {"cell_angstrom": [10.5, 10.5, 28.0], "elements": "O Si Si O O Si Si O O Si O O Si O O O O O Si O O O O O O O O O Si O O Si O O O Si Si O O O Si O O O Si O O Si O O Si Si Si O Si O O O O Si O O Si Si Si O Si Si O O O O Hf Hf O Hf Hf O O O Hf Hf O O O O O O O O O O Hf O O O Hf Hf Hf O O O O O O Hf O Hf O O O O O O O O O Hf Hf Hf O O O Hf O O O Hf O O Hf Hf Hf O O Hf O O Hf O O Hf O Hf Mg Mg Mg O Mg O O Li Mg Li O O O Mg O", "tags": "100010111110100100110000101010101110111100001000010111000110101000100110121112112212122212122221121221112221121211222221211111121211212222111122111111111111111", "positions_angstrom": [[10.11, 0.12, 10.041], [2.773, 7.508, 6.244], [5.548, 6.995, 7.048], [3.584, 1.217, 7.989], [2.453, 0.289, 10.356], [3.217, 6.475, 8.754], [0.236, 7.809, 11.543], [0.633, 0.406, 12.41], [4.757, 9.785, 9.741], [5.359, 9.083, 11.137], [8.375, 2.634, 9.337], [2.497, 7.604, 7.843], [2.068, 0.86, 11.819], [8.548, 8.969, 6.086], [0.393, 4.509, 6.822], [1.518, 7.962, 12.549], [6.854, 7.806, 7.56], [10.115, 5.268, 9.185], [3.856, 0.665, 9.524], [6.339, 7.807, 10.967], [9.142, 8.653, 8.656], [6.147, 5.694, 6.286], [2.276, 0.732, 5.856], [8.913, 0.657, 7.623], [2.054, 2.482, 11.685], [10.33, 0.14, 5.478], [4.028, 8.738, 12.016], [8.212, 4.478, 7.529], [9.776, 10.482, 11.632], [4.796, 1.503, 5.706], [9.546, 8.909, 11.944], [2.027, 4.667, 6.776], [3.283, 6.631, 10.34], [6.83, 3.16, 14.484], [4.488, 1.867, 10.364], [0.05, 9.358, 9.076], [7.045, 0.921, 11.55], [6.06, 10.261, 12.076], [8.549, 0.857, 12.195], [3.602, 6.324, 12.876], [6.69, 4.342, 6.987], [7.545, 0.778, 5.362], [4.416, 7.71, 6.091], [2.776, 3.269, 6.366], [7.078, 2.439, 15.901], [5.593, 3.934, 8.129], [2.401, 5.958, 5.808], [9.656, 5.201, 7.638], [9.346, 6.672, 7.027], [6.496, 2.43, 11.779], [8.824, 0.057, 6.091], [0.979, 3.684, 11.979], [3.09, 7.861, 12.955], [0.759, 8.262, 10.056], [1.202, 10.078, 6.184], [2.55, 5.073, 8.264], [4.798, 6.534, 8.408], [9.96, 6.459, 11.809], [1.86, 4.939, 11.492], [6.364, 1.635, 6.119], [7.791, 4.803, 10.719], [6.475, 1.238, 7.702], [9.067, 4.055, 10.017], [3.366, 1.736, 6.473], [7.773, 1.135, 8.685], [0.888, 9.844, 7.774], [3.376, 5.482, 11.507], [8.456, 7.984, 7.352], [6.737, 3.186, 5.874], [10.099, 3.47, 11.154], [7.293, 0.398, 10.006], [1.851, 8.677, 5.59], [4.448, 3.849, 18.306], [4.593, 2.285, 22.212], [1.507, 9.76, 16.553], [7.996, 4.027, 18.303], [2.097, 3.845, 15.057], [2.842, 1.137, 22.636], [2.81, 4.868, 19.025], [7.208, 9.773, 18.161], [2.84, 10.202, 21.109], [6.346, 10.201, 21.107], [7.119, 8.37, 15.501], [4.593, 3.538, 20.63], [2.92, 2.452, 18.323], [6.345, 8.828, 22.577], [9.843, 8.827, 22.588], [8.104, 8.79, 20.625], [5.84, 3.104, 16.808], [2.841, 6.389, 22.637], [2.082, 1.726, 15.705], [4.593, 0.813, 20.821], [9.84, 4.947, 21.113], [8.092, 6.066, 20.817], [6.344, 1.136, 22.635], [2.5, 10.099, 18.942], [8.566, 0.907, 17.808], [4.592, 7.536, 22.209], [3.597, 6.747, 16.03], [1.085, 8.79, 20.625], [8.095, 3.54, 20.628], [9.894, 9.989, 18.826], [5.452, 6.054, 15.388], [8.518, 2.807, 16.622], [1.092, 0.817, 20.82], [2.84, 4.949, 21.115], [4.592, 6.063, 20.822], [1.129, 3.748, 18.576], [6.216, 4.761, 18.94], [6.344, 3.578, 22.583], [8.276, 5.497, 16.854], [8.095, 0.816, 20.817], [0.14, 1.93, 18.147], [9.847, 4.676, 18.972], [1.092, 3.538, 20.633], [2.839, 8.829, 22.577], [6.343, 6.388, 22.636], [8.095, 2.283, 22.21], [6.343, 4.95, 21.112], [7.506, 6.464, 15.198], [4.594, 8.788, 20.625], [3.645, 4.621, 16.553], [1.922, 7.075, 17.364], [5.967, 9.491, 16.569], [4.597, 8.132, 17.024], [7.478, 2.082, 18.746], [7.221, 0.814, 16.094], [8.094, 7.536, 22.208], [9.974, 7.507, 17.959], [9.838, 3.576, 22.587], [1.157, 8.615, 18.375], [2.833, 10.443, 14.953], [1.089, 7.537, 22.209], [3.725, 3.502, 13.957], [9.84, 6.384, 22.637], [9.843, 10.198, 21.11], [9.843, 1.132, 22.638], [1.09, 6.064, 20.821], [1.789, 0.973, 17.647], [7.452, 5.791, 13.34], [3.113, 0.629, 13.043], [0.063, 6.168, 16.531], [2.843, 3.578, 22.588], [1.092, 2.283, 22.215], [8.504, 8.443, 18.752], [5.14, 4.136, 15.149], [5.711, 3.347, 9.934], [0.738, 4.231, 16.683], [7.979, 6.746, 11.72], [4.599, 4.482, 11.232], [0.706, 3.816, 13.562], [5.741, 6.297, 10.057], [4.259, 2.632, 12.239], [0.272, 6.043, 13.602], [3.2, 8.344, 14.517], [1.806, 5.894, 15.068], [4.492, 0.173, 15.794], [7.359, 3.958, 12.718], [9.607, 6.726, 14.962]]}, "structure_after_r2SCAN": {"cell_angstrom": [10.5, 10.5, 28.0], "elements": "O Si Si O O Si Si O O Si O O Si O O O O O Si O O O O O O O O O Si O O Si O O O Si Si O O O Si O O O Si O O Si O O Si Si Si O Si O O O O Si O O Si Si Si O Si Si O O O O Hf Hf O Hf Hf O O O Hf Hf O O O O O O O O O O Hf O O O Hf Hf Hf O O O O O O Hf O Hf O O O O O O O O O Hf Hf Hf O O O Hf O O O Hf O O Hf Hf Hf O O Hf O O Hf O O Hf O Hf Mg Mg Mg O Mg O O Li Mg Li O O O Mg O", "tags": "100010111110100100110000101010101110111100001000010111000110101000100110121112112212122212122221121221112221121211222221211111121211212222111122111111111111111", "positions_angstrom": [[10.124, 0.121, 10.04], [2.773, 7.508, 6.244], [5.548, 6.995, 7.048], [3.584, 1.217, 7.989], [2.449, 0.282, 10.316], [3.217, 6.475, 8.754], [0.252, 7.799, 11.507], [0.669, 0.386, 12.403], [4.782, 9.812, 9.695], [5.371, 9.118, 11.093], [8.376, 2.632, 9.327], [2.497, 7.604, 7.843], [2.066, 0.898, 11.758], [8.548, 8.969, 6.086], [0.393, 4.509, 6.822], [1.532, 7.959, 12.502], [6.854, 7.806, 7.56], [10.115, 5.268, 9.185], [3.857, 0.672, 9.511], [6.35, 7.844, 10.918], [9.142, 8.653, 8.656], [6.147, 5.694, 6.286], [2.276, 0.732, 5.856], [8.913, 0.657, 7.623], [1.976, 2.507, 11.578], [10.33, 0.14, 5.478], [4.02, 8.779, 11.939], [8.212, 4.478, 7.529], [9.8, 10.473, 11.634], [4.796, 1.503, 5.706], [9.567, 8.897, 11.921], [2.027, 4.667, 6.776], [3.297, 6.63, 10.336], [6.807, 3.274, 14.357], [4.47, 1.877, 10.358], [0.05, 9.358, 9.076], [7.075, 0.927, 11.537], [6.061, 10.286, 12.053], [8.569, 0.839, 12.199], [3.654, 6.376, 12.855], [6.69, 4.342, 6.987], [7.545, 0.778, 5.362], [4.416, 7.71, 6.091], [2.776, 3.269, 6.366], [7.082, 2.576, 15.775], [5.593, 3.934, 8.129], [2.401, 5.958, 5.808], [9.656, 5.201, 7.638], [9.346, 6.672, 7.027], [6.536, 2.442, 11.714], [8.824, 0.057, 6.091], [0.954, 3.724, 11.943], [3.105, 7.904, 12.9], [0.774, 8.254, 10.024], [1.202, 10.078, 6.184], [2.55, 5.073, 8.264], [4.798, 6.534, 8.408], [9.972, 6.451, 11.748], [1.876, 4.966, 11.494], [6.364, 1.635, 6.119], [7.766, 4.844, 10.654], [6.475, 1.238, 7.702], [9.044, 4.069, 9.991], [3.366, 1.736, 6.473], [7.773, 1.135, 8.685], [0.888, 9.844, 7.774], [3.397, 5.493, 11.515], [8.456, 7.984, 7.352], [6.737, 3.186, 5.874], [10.055, 3.511, 11.153], [7.323, 0.381, 10.001], [1.851, 8.677, 5.59], [4.499, 3.986, 18.189], [4.659, 2.481, 22.064], [1.559, 9.905, 16.45], [8.054, 4.201, 18.177], [2.118, 3.967, 14.986], [2.908, 1.332, 22.488], [2.879, 5.036, 18.877], [7.244, 9.942, 18.025], [2.906, 10.398, 20.96], [6.411, 10.397, 20.959], [7.15, 8.527, 15.34], [4.658, 3.734, 20.482], [2.957, 2.604, 18.194], [6.411, 9.024, 22.429], [9.909, 9.023, 22.44], [8.169, 8.986, 20.477], [5.846, 3.224, 16.681], [2.906, 6.585, 22.489], [2.108, 1.857, 15.617], [4.659, 1.009, 20.673], [9.906, 5.143, 20.965], [8.158, 6.262, 20.669], [6.41, 1.332, 22.487], [2.565, 10.27, 18.807], [8.6, 1.085, 17.667], [4.658, 7.731, 22.06], [3.635, 6.886, 15.924], [1.15, 8.985, 20.477], [8.161, 3.736, 20.48], [9.948, 10.184, 18.685], [5.5, 6.183, 15.305], [8.523, 2.977, 16.478], [1.158, 1.012, 20.671], [2.905, 5.144, 20.967], [4.657, 6.259, 20.674], [1.18, 3.93, 18.444], [6.273, 4.93, 18.79], [6.41, 3.773, 22.435], [8.316, 5.669, 16.734], [8.161, 1.012, 20.668], [0.161, 2.132, 18.033], [9.909, 4.882, 18.831], [1.157, 3.734, 20.484], [2.904, 9.024, 22.428], [6.408, 6.584, 22.487], [8.161, 2.479, 22.062], [6.408, 5.145, 20.964], [7.536, 6.614, 15.079], [4.659, 8.984, 20.477], [3.667, 4.752, 16.425], [1.968, 7.22, 17.244], [6.018, 9.638, 16.434], [4.641, 8.285, 16.89], [7.502, 2.25, 18.605], [7.257, 0.958, 15.954], [8.16, 7.731, 22.06], [10.027, 7.705, 17.81], [9.904, 3.771, 22.438], [1.227, 8.768, 18.242], [2.864, 10.567, 14.877], [1.155, 7.732, 22.061], [3.717, 3.607, 13.856], [9.905, 6.58, 22.489], [9.909, 10.393, 20.962], [9.908, 1.328, 22.49], [1.156, 6.26, 20.673], [1.796, 1.138, 17.556], [7.462, 5.873, 13.251], [3.159, 0.75, 12.954], [0.089, 6.338, 16.403], [2.908, 3.774, 22.44], [1.157, 2.478, 22.066], [8.563, 8.64, 18.608], [5.144, 4.276, 15.03], [5.688, 3.35, 9.925], [0.748, 4.395, 16.566], [7.997, 6.794, 11.638], [4.62, 4.497, 11.221], [0.691, 3.859, 13.522], [5.721, 6.302, 10.08], [4.266, 2.609, 12.234], [0.29, 6.093, 13.531], [3.216, 8.457, 14.434], [1.825, 6.018, 14.944], [4.536, 0.321, 15.663], [7.346, 4.044, 12.613], [9.641, 6.884, 14.828]]}, "run_times": ["melt and quench of 2 cells with the learned potential PET-MAD, 64 runs (159 atoms): 2,486 to 4,878 s each on 4 vCPUs (AMD EPYC, Intel Xeon).", "r²SCAN relaxation, 127 runs (159 atoms): 87 to 1,360 s each on 16 vCPUs (AMD EPYC, Intel Xeon).", "HSE06 single point, 4 runs (159 atoms): 569 to 758 s each on 16 vCPUs (Intel Xeon)."]}